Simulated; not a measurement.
{"formula": "CaBi2SnO6", "space_group": "R3", "property": "Bader charges", "method": {"name": "r²SCAN, with Bader's analysis of the density", "program": "our DFT code", "known_error": "In our tests on over 100 crystals, our DFT code's and VASP's mean charges of an element differed by 0.01 e in the median, and by about 0.3 e at most, in perchlorates, where our DFT code's match a calculation with all the electrons."}, "notes": ["A Bader charge is not an oxidation state: in a salt it's usually smaller, and in an alloy it also counts how the atoms share the space.", "Our own script averages the atoms' charges, and gives any maximum of the density on a bond between two like atoms of a non-metal or metalloid to those atoms.", "The values leave out spin–orbit coupling.", "The remaining notes are on the crystal's structure and ground state.", "With spin–orbit coupling a gap in r²SCAN is usually too narrow, so it needn't be nearer the real one than the gap without."], "values": {"mean_charges_e": {"Ca": 1.59, "Bi": 1.9, "Sn": 2.52, "O": -1.32}, "mean_basin_volumes_Å3": {"Ca": 11.5, "Bi": 19.6, "Sn": 10.4, "O": 14.5}}, "structure": {"cell": {"a": 5.89, "c": 14.804}, "sites": [["Ca", "3a", 0, 0, 0], ["Bi", "3a", 0, 0, 0.2175], ["Bi", "3a", 0, 0, 0.717], ["Sn", "3a", 0, 0, 0.5082], ["O", "9b", 0.0111, 0.4187, 0.7793], ["O", "9b", 0.033, 0.7551, 0.6069]], "relaxed_in": "r²SCAN", "starting_structure": "a calculated one from the Alexandria database"}, "ground_state": {"method": "r²SCAN", "program": "our DFT code", "energy_above_hull_meV_per_atom": 39, "magnetic_order": "none"}, "notes_on_the_results": {"notes": ["The remaining notes are on the crystal's structure and ground state.", "Without spin–orbit coupling, a wide gap in r²SCAN of an oxide of Bi is typically within about 10% of the measured edge of absorption."]}, "run_times": {"this_property": ["Our DFT code, r²SCAN single point with Bader charges (10 atoms, 320 k-points): 20 s on 4 vCPUs (AMD EPYC)."]}}